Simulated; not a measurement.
{"formula": "V3Mn4Ge", "space_group": "Pmmm", "property": "plasma frequency and Fermi velocity", "method": {"name": "r²SCAN", "program": "The DFT code and BoltzTraP2 26.3.1", "known_error": "In our tests on 28 metals, its plasma frequencies missed the measured ones by 13% in the median and were mostly too high, most of all in the magnets Fe and FeSn, at 1.7 and 2.6 times the measured."}, "notes": ["BoltzTraP2 interpolated the bands from 792 irreducible k-points. The sums over the Fermi surface are at 300 K, without spin–orbit coupling. The plasma frequency is Drude's, unscreened. All electrons are taken to have one mean free path λ, which isn't calculated. Correlations that make electrons heavier are left out.", "These are the figures of the magnetic order that is given, and can change much with that order.", "The remaining notes are on the crystal's structure and ground state.", "r²SCAN can give a metal moments that are too large, or that the real one lacks, and can choose the wrong order.", "r²SCAN's large moments on V or Mn made several metals' volumes over 5% too large in our tests."], "values": {"plasma_frequency_eV": 3.28, "rms_fermi_velocity_1e5_m_per_s": 4.31, "resistivity_times_mean_free_path_1e-16_ohm_m2": 21.4, "lowest_plasma_frequency_eV": 2.74, "highest_plasma_frequency_eV": 4.07, "resistivity_times_mean_free_path_along_best_axis_1e-16_ohm_m2": 15.8, "resistivity_times_mean_free_path_along_worst_axis_1e-16_ohm_m2": 26.3, "spin_polarisation_of_current_percent": 95}, "structure": {"cell": {"a": 3.114, "b": 4.195, "c": 8.416}, "sites": [["V", "1a", 0, 0, 0], ["V", "2r", 0, 0.5, 0.2568], ["Mn", "1f", 0.5, 0.5, 0], ["Mn", "1h", 0.5, 0.5, 0.5], ["Mn", "2s", 0.5, 0, 0.2464], ["Ge", "1c", 0, 0, 0.5]], "relaxed_in": "r²SCAN", "starting_structure": "a calculated one from the Alexandria database"}, "ground_state": {"method": "r²SCAN", "program": "dft", "energy_above_hull_meV_per_atom": 0, "magnetic_order": "ferrimagnetic"}, "notes_on_the_results": {"notes": ["The plasma frequency is 4.07 eV along a, 2.86 along b and 2.74 along c, with a root mean square of 3.28.", "The resistivity times λ is 15.8 × 10⁻¹⁶ Ω m² along a, 26.0 along b and 26.3 along c, with a harmonic mean of 21.4.", "The mean plasma frequency is 3.24 eV for the majority spin and 0.54 eV for the minority spin, which add in squares. In these sums the two spins have 0.28 and 0.02 states per eV and atom, with root-mean-square velocities of 4.42 and 2.63 × 10⁵ m/s. With one relaxation time, the current's spin polarisation is 95%, in favour of the majority spin."]}, "run_times": {"this_property": ["r²SCAN single point with band energies, 6 runs (8 atoms, 792 k-points, spin-polarised): from 16 s (bands at 130 k-points) to 37 s (bands at 320 k-points) on 16 vCPUs, summing to 2.3 min.", "BoltzTraP2, band interpolation and Boltzmann transport, 3 runs (8 atoms, 13 bands): from 6 s (130 irreducible k-points) to 10 s (792 irreducible k-points) on 4 vCPUs (AMD EPYC), summing to 22 s.", "Together these used 38 vCPU-minutes."]}}